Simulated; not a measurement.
{"series": "Ni(acac)* → Ni* + acac* (acac is acetylacetonate, C5H7O2) on NiAl(110)", "what_changes": "the layer that covers the face", "about": "These values are gathered from the members' own records, and the series may have further members that aren't given here. A pair of members is compared in the methods that have both. The methods disagree on it if two put it in opposite orders, each by more than any stated margin, and it's otherwise too close to tell if one is within that margin. Signs are counted likewise. A percentage is null where the mean size is within the margin. Agreement between methods doesn't show that they're right.", "quantities": [{"quantity": "the top above the reactants, in eV", "methods_and_checks": ["Plane-wave PAW DFT. rev-vdW-DF2 made the structures and vibrations, from starts that learned potentials proposed, and r²SCAN+rVV10, optB88-vdW and RPBE are single points on those structures. optB88-vdW is close kin to rev-vdW-DF2, so their agreement shows little. RPBE has no dispersion, so it binds large fragments too weakly, to the slab and to each other. A star marks what is adsorbed. Energies are electronic, with no zero-point energy unless they say so. PET-MAD ran with D3 dispersion. A covered cell keeps its whole layer, and no barrier to getting through that is counted. Against 15 barriers of small molecules on Ru, Rh, Ir and NiAl, derived from measurements (three are those of functionals that match molecular beams, one of them RPBE), the mean absolute error was 0.41 eV (46% of the mean size) in rev-vdW-DF2, 0.50 (55%) in r²SCAN+rVV10, 0.35 (39%) in optB88-vdW and 0.16 (18%) in RPBE. On average rev-vdW-DF2 put the 7 from the gas 0.56 eV (77%) too low, the 5 splittings on the surface 0.29 eV (31%) too low and the 3 recombinations 0.28 eV (22%) too high. In rev-vdW-DF2, 29 differences between them of over 0.2 eV (0.87 on average) were 58% off, and 86% had the right sign. So rev-vdW-DF2 missed our pass mark (0.2 eV and 25%, with differences under 50% off and 85% right in sign). RPBE met it. Trends between faces are barely tested. No measured case had a halogen, a precursor or a large ligand, or was on Mo or a silicide. That check is of clean faces. Among spectators only two values were checked, water's binding among O on Ru and CO's barrier to burning among O on Rh (with 0.44 of a layer, against the measured 0.5), and the mean absolute error was 0.18 eV (20% of the mean size) in rev-vdW-DF2, 0.33 (37%) in r²SCAN+rVV10, 0.18 (21%) in optB88-vdW and 0.27 (30%) in RPBE. These are too few for a pass."], "members": [{"member": "none", "r²SCAN+rVV10": 1.03, "optB88-vdW": 0.6, "RPBE": 0.93}, {"member": "O*, 6 in the cell, or 6.4 a nm²", "note": "Its own record lists doubts.", "rev-vdW-DF2": 0.64, "r²SCAN+rVV10": 0.88, "optB88-vdW": 0.64, "RPBE": 1.24}, {"member": "Al*, 12 in the cell, or 12.8 a nm²", "note": "Its own record lists doubts.", "rev-vdW-DF2": 0.1, "r²SCAN+rVV10": 0.11, "optB88-vdW": 0.11, "RPBE": 0.07}]}]}